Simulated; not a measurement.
{"property": "binding of a point defect to a dislocation", "host": "Ge", "host_structure": "diamond-cubic", "dislocation": "Lomer edge dislocation", "burgers_vector": "1/2⟨110⟩, 4.02 Å long", "line": "⟨110⟩", "glide_plane": "{001}", "form": "5/7 ring (rings as seen along the line)", "defect": "Zn in place of Ge", "series": ["Substitutes for Ge, and its vacancy, at the Lomer edge dislocation in Ge, by defect", "Zn in place of Ge at the dislocations of Ge, by dislocation", "Substitutional Zn at the Lomer edge dislocation in diamond-cubic elements, by host"], "definition": "The defect's energy in the perfect crystal less that at its best place found at the core, each over the same cell without it, so that a positive value means attraction. The defect is defined by the atoms added and removed, and may take any shape. The main value has the Fermi level 12% of the way up each method's own gap, which is about as near to the middle as the clean cores stay neutral in HSE06, and on each side the charge that HSE06 makes stable there, among those found. The cores' own bands keep their filling.", "cell": "A periodic cell of 560 atoms, 16.1 Å long along the line, has two straight dislocations of opposite sign. Each lies 20 Å from the nearest other, and the cell was strained to cancel its mean stress, except along the line. One dislocation takes the defect.", "method": "Plane-wave PAW DFT in our DFT code, at 0 K, with no vibrations or spin–orbit coupling. Every run has a cutoff of 330 eV (the middle of its fade, and below the program's default for many elements), with our DFT code's larger frozen core for Ge, and Gaussian smearing of 0.01 eV. r²SCAN relaxed the structures, at its own lattice. The values in HSE06 and a dielectric-dependent r²SCAN hybrid (5.6% exact exchange, which is 1/ε∞ in r²SCAN) are single points on those. Each supercell's energy follows our DFT code's search for lower electronic states, magnetic ones included. The reference is a perfect supercell of 576 atoms with the same length along the line. Forces are under 0.02 eV/Å, at the k-point (¼, ¼, ¼). Charged cells have Kumagai and Oba's correction, with r²SCAN's static permittivity (a mean of 17.7), and the two cells are aligned by the potential at the atoms farthest from the cores. A charge counts only where our own test finds its carriers bound to the defect, and not spread through the cell or along a core. A carrier that only a hybrid's own relaxation would trap is missed.", "search": "At the core the learned potential PET-MAD made 60 relaxations, from unlike sites and from random leaps. At each charge of the main search another learned potential relaxed 40 starts. DFT relaxed 18 structures: the lowest of those and some sites picked for their strain or bonding, and at other charges its own lowest and some with a bond opened. The perfect crystal was searched likewise, with 4 in DFT.", "known_errors": "This kind of calculation missed its small check against measurements. In Si, r²SCAN binds neutral O 44% and neutral B 90% more strongly than measured, and neutral Au 53% more weakly, though measurements average over sites. A weaker check of sites, mostly against images of nitride alloys, passed with 9 of 10: in eight cases in GaN, AlN and diamond (four from one experiment) r²SCAN puts the solute on the observed side of the core, as its size alone would, and in GaN it picks the dislocation that gathers more Al, but not the one that gathers more Mg. Binding energies in other hosts, and the charge levels, are unchecked. In 15 repeats, a cell with 1.8 times the atoms changed r²SCAN's binding by 0.025 eV (3%) on average, and by up to 0.08 eV (20%) for a charged dopant in GaAs. In 5, a longer line changed it by 0.016 eV (1%) on average. In 29 random cases, two searches from different seeds, one twice as wide and neither with exchanges of atoms, gave main values within 0.05 eV in 25. For a vacancy and an interstitial in SiC they differed by 0.6 and 0.7 eV (19 and 66%). In 6 cases the energy at some charge differed by over 0.1 eV, so the other charges and the levels are less sure. On 67 bindings in 14 semiconductors, r²SCAN in VASP differed by 0.024 eV (2%) on average, and at most by 0.18 eV (43%), for Cu in InP. That leaves out five in which VASP ended in another spin state, and those in which it gave no value. In 58 tests of r²SCAN, PBEsol and RPBE on small cells, these settings gave forces within 0.5% of those at 600 eV with the default cores.", "doubts": ["Some of these results are doubtful; see the notes after them."], "charge": {"at_the_core": -2, "in_the_perfect_crystal": -2}, "binding_energy_eV": {"r²SCAN": 0.96, "HSE06": 1.11, "dielectric-dependent r²SCAN hybrid": 1.01}, "agreement": "All find attraction. They span 0.15 eV, or 15% of their mean size.", "by_charge": {"+2": {"r²SCAN at the core": "leaves holes in a band", "r²SCAN in the perfect crystal": "not calculated"}, "+1": {"r²SCAN at the core": "leaves holes in a band", "r²SCAN in the perfect crystal": "not calculated"}, "0": {"r²SCAN at the core": "4 Ge at 2.30–2.44 Å, 0.0 μB, and metastable, as freeing carriers to a band gains 0.99 eV", "r²SCAN in the perfect crystal": "leaves holes in a band"}, "−1": {"r²SCAN at the core": "not calculated", "r²SCAN in the perfect crystal": "leaves holes in a band"}, "−2": {"r²SCAN at the core": "4 Ge at 2.48–2.60 Å, 0.0 μB", "r²SCAN in the perfect crystal": "4 Ge at 2.38 Å, 0.0 μB", "binding_eV": {"r²SCAN": 0.96, "HSE06": 1.11}}}, "charge_levels": {"about": "Transitions between the charges that count, in eV above the perfect crystal's valence edge, so with no shallow, hydrogen-like ones. HSE06 has only the charges that r²SCAN makes stable in or near its gap, at the core or in the crystal. The core's are given only within the window in which the clean core stays neutral, as judged by the clean array's bands and by opening a bond to trap two carriers.", "HSE06": {"crystal's_gap": 0.77, "in_the_perfect_crystal": "none found", "window": [0.05, 0.14], "at_the_core": "none found", "binding_eV_with_the_Fermi_level_at_the_window's_ends": [1.11, 1.11]}}, "structures_in_r²SCAN": {"about": "Of the main states. Atoms are given in Å from the guest, with z along the line, and at the core y normal to {001}. The crystal's nearest neighbours are 2.46 Å apart. A Löwdin charge depends on its basis, and suits only a comparison of the two places.", "clean_core": {"period_ang": 4.02, "in_8.03_ang_of_line": {"rings_of_3_4_5_or_7_atoms": {"5": 4, "7": 4}, "atoms_without_their_four_usual_neighbours": {}}, "shortest_and_longest_bonds_ang": {"Ge–Ge": [2.37, 2.69]}, "least_and_greatest_bond_angle_deg": [97, 129]}, "at_the_core": {"ang_from_the_core's_middle": 2.8, "side": "away from the extra half-plane (stretched)", "clean_site's_Voronoi_volume_percent_over_the_crystal's": 22.3, "clean_site's_neighbours": {"Ge": 4}, "electron's_potential_energy_at_the_clean_site_over_the_far_atoms'_eV": -0.31, "nearest_atoms": "4 Ge at 2.48–2.60 Å", "ang_off_its_site": 0.07, "host_atoms_that_moved_over_0.3_bonds": 0, "Lowdin_charge_e": 1.21, "moment_added_to_the_cell_muB": 0.0, "charge_correction_eV": 0.15, "atoms": ["Zn 0.00 0.00 0.00", "Ge 0.00 -1.56 1.92", "Ge 0.00 -1.56 -1.92", "Ge -2.31 1.18 0.00", "Ge 2.31 1.18 0.00", "Ge 0.00 -0.11 3.99", "Ge 0.00 -0.11 -3.99", "Ge 2.02 -3.12 2.02", "Ge -2.02 -3.12 -2.02", "Ge 2.02 -3.12 -2.02", "Ge -2.02 -3.12 2.02", "Ge -2.81 2.60 -1.96", "Ge 2.81 2.61 1.96", "Ge -2.81 2.60 1.97", "Ge 2.81 2.61 -1.97", "Ge -4.32 -0.28 0.00", "Ge 4.32 -0.27 0.00"]}, "in_the_perfect_crystal": {"nearest_atoms": "4 Ge at 2.38 Å", "ang_off_its_site": 0.0, "host_atoms_that_moved_over_0.3_bonds": 0, "Lowdin_charge_e": 1.28, "moment_added_to_the_cell_muB": 0.0, "charge_correction_eV": 0.17, "atoms": ["Zn 0.00 0.00 0.00", "Ge 1.13 -0.80 1.94", "Ge 1.13 -0.80 -1.94", "Ge 0.00 2.38 0.00", "Ge -2.25 -0.80 0.00", "Ge 0.04 -0.03 3.99", "Ge 0.04 -0.02 -3.99", "Ge 2.28 3.29 0.00", "Ge -1.14 3.29 1.97", "Ge -3.48 -0.02 -1.97", "Ge -3.48 -0.02 1.97", "Ge -2.34 -3.24 0.00", "Ge -1.14 3.29 -1.97", "Ge 3.45 -0.03 2.03", "Ge 1.17 -3.24 2.03", "Ge 3.45 -0.03 -2.03", "Ge 1.17 -3.24 -2.03"]}}, "notes_on_the_results": {"doubts": ["In r²SCAN the clean cell would itself take up charge at that Fermi level, so the neutral line isn't the true reference there.", "Our DFT code warned of gap_may_close in HSE06 and the dielectric-dependent r²SCAN hybrid.", "So whatever happens over about 5 Å from a core may owe more to the cell than to a lone dislocation."]}, "run_times": ["r²SCAN relaxation of the host alone in the dipole's cell, with a search for lower electronic states, in our DFT code (560 atoms): 370 s on 32 vCPUs (AMD EPYC).", "a search of a defect's sites and shapes, with the learned potential PET-MAD, 2 runs (560 to 576 atoms): 111 to 197 s each on 16 vCPUs (AMD EPYC, Intel Xeon).", "r²SCAN relaxation of the defect in the dipole's cell, with a search for lower electronic states, in our DFT code, 18 runs (560 atoms): 29 to 69 s each on one H100.", "relaxations with a learned potential, and not DFT, 8 runs (560 to 576 atoms): 4 to 7 s each on one shared H100.", "HSE06 single point of the defect in the dipole's cell, with a search for lower electronic states, in our DFT code (560 atoms): 1,061 s on 60 vCPUs (AMD EPYC).", "HSE06 single point of the host alone in the dipole's cell, with a search for lower electronic states, in our DFT code (560 atoms): 45 s on one H200.", "r²SCAN relaxation of carriers that the clean core traps, in the dipole's cell, with a search for lower electronic states, in our DFT code, 2 runs (560 atoms): 383 to 656 s each on 32 vCPUs (AMD EPYC).", "dielectric-dependent r²SCAN hybrid single point of the defect in the dipole's cell, with a search for lower electronic states, in our DFT code (560 atoms): 63 s on one H100.", "dielectric-dependent r²SCAN hybrid single point of the host alone in the dipole's cell, with a search for lower electronic states, in our DFT code (560 atoms): 55 s on one H200.", "r²SCAN relaxation of the host alone in the perfect supercell, with a search for lower electronic states, in our DFT code (576 atoms): 359 s on 32 vCPUs (AMD EPYC).", "r²SCAN relaxation of the defect in the perfect supercell, with a search for lower electronic states, in our DFT code, 4 runs (576 atoms): 476 to 1,171 s each on 32 vCPUs (AMD EPYC).", "HSE06 single point of the defect in the perfect supercell, with a search for lower electronic states, in our DFT code (576 atoms): 49 s on one H100.", "HSE06 single point of the host alone in the perfect supercell, with a search for lower electronic states, in our DFT code (576 atoms): 46 s on one H200.", "dielectric-dependent r²SCAN hybrid single point of the defect in the perfect supercell, with a search for lower electronic states, in our DFT code (576 atoms): 64 s on one H100.", "dielectric-dependent r²SCAN hybrid single point of the host alone in the perfect supercell, with a search for lower electronic states, in our DFT code (576 atoms): 62 s on one H200."]}